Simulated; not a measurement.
{"formula": "Nd3Au3Sb4", "space_group": "I-43d", "property": "phonon spectrum", "method": {"name": "harmonic phonons by finite displacements in r²SCAN+rVV10", "program": "Our DFT code for the forces and phonopy 4.13 for the interpolation, with our own scripts for the force constants and sums", "known_error": "In our tests of r²SCAN on insulators without moments, the highest optical frequency at Γ, without any longitudinal shift, was typically 1.3% from the measured one (91 crystals) and the entropy at 298 K 1.2% (62), with nine in ten within about 6 and 4%, but one soft polar mode was 30% too low."}, "notes": ["The force constants are from frozen waves at 3 distinct wavevectors, on a superlattice that is at least 17 Å across.", "The LO–TO splitting is from Born charges and ε∞ found by perturbation theory in our DFT code with r²SCAN.", "The sums over the modes are given whether or not the crystal survives to each temperature, and leave out anharmonicity and thermal expansion.", "The sums also lack the part of the 4f electrons that are held in the core.", "An instability between the calculated wavevectors could be missed, as could a weak one to a uniform strain.", "The Debye temperature is that of a Debye spectrum with the same mean frequency, and can lie far from the usual one, which rests on the sound waves.", "The dispersion's lines are in the reciprocal axes of the conventional cell, and run from Γ up to the wave that doubles the primitive cell. A point with * is interpolated, which is least sure for the lowest branches, and can make a real mode imaginary. At ζ = 0 the longitudinal modes have their shift for that direction.", "Our tests of these vibrations against measurement had no crystal with a partly filled 4f shell in the core.", "The values leave out spin–orbit coupling.", "The remaining notes are on the crystal's structure and ground state.", "Nd is calculated as trivalent, with its 4f electrons held in the core, so their moment and levels are left out. Its PAW file is pslibrary's, regenerated with an added f projector that was set by agreement with VASP.", "Without spin–orbit coupling, a narrow gap in r²SCAN+rVV10 of a compound of Sb, Te, Hg or Tl can be too wide as well as too narrow.", "With spin–orbit coupling a gap in r²SCAN+rVV10 is usually too narrow, so it needn't be nearer the real one than the gap without.", "The ground state's values with spin–orbit coupling are our DFT code's without it, plus the changes that VASP finds in r²SCAN, since our DFT code can't add it with our PAW files that hold 4f electrons in the core."], "caution": "The crystal's structure or ground state is in some doubt; see the notes after the results.", "structure": {"cell": {"a": 10.028}, "sites": [["Nd", "12a", 0.375, 0, 0.25], ["Au", "12b", 0.875, 0, 0.25], ["Sb", "16c", 0.0857, 0.0857, 0.0857]], "relaxed_in": "r²SCAN+rVV10", "starting_structure": "a calculated one from the Open Quantum Materials Database"}, "values": {"has_imaginary_modes": false, "highest_frequency_cm-1": 164, "optical_frequencies_at_gamma_cm-1": [52, 52, 52, 54, 54, 54, 62, 62, 62, 63, 69, 69, 73, 73, 73, 83, 83, 96, 96, 96, 98, 103, 103, 103, 105, 105, 105, 112, 112, 112, 121, 121, 121, 121, 125, 125, 125, 128, 128, 128, 128, 138, 138, 138, 141, 141, 146, 146, 146, 147, 147, 147, 158, 158, 158, 163, 163], "frequencies_at_zone_boundary_cm-1": {"N": [41, 41, 43, 43, 52, 52, 54, 54, 61, 61, 63, 63, 69, 69, 70, 70, 71, 71, 86, 86, 94, 94, 96, 96, 99, 99, 103, 103, 106, 106, 109, 109, 113, 113, 115, 115, 119, 119, 126, 126, 129, 129, 135, 135, 137, 137, 140, 140, 143, 143, 144, 144, 146, 146, 154, 154, 160, 160, 163, 163], "H": [48, 48, 48, 48, 56, 56, 56, 56, 56, 56, 56, 56, 78, 78, 78, 78, 78, 78, 91, 91, 91, 91, 91, 91, 91, 91, 108, 108, 108, 108, 112, 112, 112, 112, 112, 112, 118, 118, 118, 118, 118, 118, 140, 140, 141, 141, 141, 141, 141, 141, 141, 141, 141, 141, 161, 161, 161, 161, 161, 161]}, "dispersion_cm-1": {"(ζ, 0, 0)": {"ζ = 0": [0, 0, 0, 52, 52, 53, 54, 54, 54, 62, 62, 62, 63, 69, 69, 73, 73, 73, 83, 83, 96, 96, 96, 98, 103, 103, 103, 105, 105, 105, 112, 112, 112, 121, 121, 121, 122, 125, 125, 125, 128, 128, 128, 135, 138, 138, 138, 141, 141, 146, 146, 146, 147, 147, 147, 158, 158, 159, 163, 163], "ζ = 1/2*": [32, 32, 50, 50, 53, 53, 53, 55, 57, 61, 62, 62, 63, 70, 72, 72, 72, 76, 84, 85, 95, 96, 96, 97, 98, 98, 103, 103, 106, 109, 110, 110, 110, 116, 116, 116, 119, 123, 124, 124, 127, 129, 135, 135, 136, 139, 140, 140, 142, 142, 144, 144, 144, 146, 152, 160, 160, 160, 160, 164], "ζ = 1": [48, 48, 48, 48, 56, 56, 56, 56, 56, 56, 56, 56, 78, 78, 78, 78, 78, 78, 91, 91, 91, 91, 91, 91, 91, 91, 108, 108, 108, 108, 112, 112, 112, 112, 112, 112, 118, 118, 118, 118, 118, 118, 140, 140, 141, 141, 141, 141, 141, 141, 141, 141, 141, 141, 161, 161, 161, 161, 161, 161]}, "(ζ, ζ, 0)": {"ζ = 0": [0, 0, 0, 52, 52, 53, 54, 54, 54, 62, 62, 62, 63, 69, 69, 73, 73, 73, 83, 83, 96, 96, 96, 98, 103, 103, 103, 105, 105, 105, 112, 112, 112, 121, 121, 121, 122, 125, 125, 125, 128, 128, 128, 135, 138, 138, 138, 141, 141, 146, 146, 146, 147, 147, 147, 158, 158, 159, 163, 163], "ζ = 1/4*": [23, 24, 43, 51, 51, 52, 53, 54, 55, 62, 62, 63, 64, 67, 69, 71, 72, 73, 84, 84, 95, 96, 98, 99, 99, 99, 102, 104, 104, 107, 109, 111, 112, 117, 118, 119, 119, 124, 125, 127, 129, 130, 132, 132, 138, 139, 139, 141, 142, 144, 144, 145, 146, 147, 148, 158, 159, 160, 163, 163], "ζ = 1/2": [41, 41, 43, 43, 52, 52, 54, 54, 61, 61, 63, 63, 69, 69, 70, 70, 71, 71, 86, 86, 94, 94, 96, 96, 99, 99, 103, 103, 106, 106, 109, 109, 113, 113, 115, 115, 119, 119, 126, 126, 129, 129, 135, 135, 137, 137, 140, 140, 143, 143, 144, 144, 146, 146, 154, 154, 160, 160, 163, 163]}, "(ζ, ζ, ζ)": {"ζ = 0": [0, 0, 0, 52, 52, 53, 54, 54, 54, 62, 62, 62, 63, 69, 69, 73, 73, 73, 83, 83, 96, 96, 96, 98, 103, 103, 103, 105, 105, 105, 112, 112, 112, 121, 121, 121, 122, 125, 125, 125, 128, 128, 128, 135, 138, 138, 138, 141, 141, 146, 146, 146, 147, 147, 147, 158, 158, 159, 163, 163], "ζ = 1/2*": [43, 43, 47, 47, 47, 47, 52, 52, 62, 62, 62, 62, 68, 68, 73, 73, 73, 73, 87, 87, 94, 94, 94, 94, 102, 102, 102, 102, 109, 109, 111, 111, 111, 111, 112, 112, 121, 121, 121, 121, 134, 134, 136, 136, 136, 136, 141, 141, 141, 141, 141, 141, 150, 150, 156, 156, 156, 156, 164, 164], "ζ = 1": [48, 48, 48, 48, 56, 56, 56, 56, 56, 56, 56, 56, 78, 78, 78, 78, 78, 78, 91, 91, 91, 91, 91, 91, 91, 91, 108, 108, 108, 108, 112, 112, 112, 112, 112, 112, 118, 118, 118, 118, 118, 118, 140, 140, 141, 141, 141, 141, 141, 141, 141, 141, 141, 141, 161, 161, 161, 161, 161, 161]}}, "density_of_states": {"bin_width_cm-1": 10, "percent_of_modes": [0, 0, 1, 1, 5, 8, 8, 7, 3, 10, 9, 11, 7, 9, 12, 5, 5]}, "mean_frequency_cm-1": 105, "mean_frequency_by_element_cm-1": {"Nd": 104, "Au": 87, "Sb": 119}, "debye_temperature_of_the_mean_frequency_K": 201, "widest_gap_cm-1": 0, "zero_point_energy_meV_per_atom": 19.5, "vibrational_free_energy_meV_per_atom": {"50 K": 18, "100 K": 11, "200 K": -17, "298 K": -57, "600 K": -225, "1000 K": -508}, "vibrational_entropy_J_per_K_mol_atoms": {"50 K": 7.3, "100 K": 19.0, "200 K": 34.5, "298 K": 44.1, "600 K": 61.4, "1000 K": 74.0}, "isochoric_heat_capacity_J_per_K_mol_atoms": {"50 K": 12.7, "100 K": 20.5, "200 K": 23.7, "298 K": 24.4, "600 K": 24.8, "1000 K": 24.9}, "isochoric_specific_heat_at_298_K_J_per_g_K": 0.161, "mean_on_site_force_constant_N_per_m": {"Nd": 99, "Au": 104, "Sb": 109}, "rms_displacement_along_one_axis_at_298_K_Å": {"Nd": 0.088, "Au": 0.093, "Sb": 0.082}, "rms_displacement_along_one_axis_at_0_K_Å": {"Nd": 0.036, "Au": 0.035, "Sb": 0.036}}, "ground_state": {"method": "r²SCAN+rVV10", "program": "our DFT code", "energy_above_hull_meV_per_atom": 0, "magnetic_order_without_4f_moments": "none"}, "notes_on_the_results": {"notes": ["The optical frequencies at Γ are without the shift of the longitudinal modes, which takes none above the highest.", "The zone's boundary is listed only where a wave doubles the cell. The softest mode there has 48% of its kinetic energy on Au, 30% on Nd and 22% on Sb, and moves the atoms mostly across the wavevector. Au moves furthest.", "The spectrum has no gap wider than 6 cm⁻¹.", "The remaining notes are on the crystal's structure and ground state.", "The ground state's band edges weren't searched for again with spin–orbit coupling, so its gap with that may be too wide."]}, "run_times": {"this_property": ["Our DFT code, r²SCAN+rVV10 single point (20 atoms, 128 k-points): 63 s on 4 vCPUs (AMD EPYC).", "Our DFT code, r²SCAN+rVV10 single point, 24 runs: from 76 s (20 atoms, 128 k-points) to 3.8 min (40 atoms, 64 k-points) on 16 vCPUs (AMD EPYC), summing to 60 min.", "Our DFT code, r²SCAN DFPT permittivity and Born charges with their ground state (20 atoms, 4×4×4 k-mesh, 8×8×8 k-mesh for the field's response in a reduced basis): 5.0 min on 16 vCPUs (AMD EPYC).", "phonopy, phonon spectrum and thermal properties from given force constants (20 atoms): 3 s on 4 vCPUs (Intel Xeon).", "phonopy, phonon density of states from given force constants (20 atoms): 2 s on 4 vCPUs (Intel Xeon).", "phonopy, phonon dispersion from given force constants (20 atoms): 2 s on 4 vCPUs (Intel Xeon).", "Together these used 17 vCPU-hours."]}}